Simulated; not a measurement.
{"formula": "LiMgZnF6", "space_group": "P4_2nm", "property": "magnetic ground state among collinear orders", "method": {"name": "r²SCAN", "program": "dft", "known_error": "On oxides and halides that come out as metals without a U in our tests, it told rightly whether a magnet has a net moment or is an antiferromagnet in 25 of 44, and gave moments to 32 of 38 that have no magnetic order. Its competing phases and elements may have used any of our builds. Put on one zero, their energies agreed within 0.13 meV per atom in nine of ten, but about one magnetic run in fifty ended in another state."}, "notes": ["The moments are spins alone, and a site's is that within a sphere whose radius is about 0.4 of its atom's shortest bond.", "A label such as F1 counts that element's sites, in the structure's order.", "Without a U, r²SCAN can turn an insulating oxide or halide with moments into a metal.", "r²SCAN can give a metal moments that are too large, or that the real one lacks, and can choose the wrong order."], "caution": "Some of these results are doubtful; see the notes after them.", "values": {"magnetic_order": "ferromagnetic", "kind_of_order_is_decided_in_this_method": true, "net_moment_μB_per_formula_unit": 1.0, "magnetisation_T": 0.12, "site_moments_μB": {"Zn": 0.27, "F1": 0.15, "F2": 0.12, "F3": 0.1}, "spin_polarisation_at_fermi_level_percent": -100, "whole_band_gap_of_the_insulating_spin_eV": 7.87, "list_of_orders": [{"order": "parallel spins", "energy_meV_per_magnetic_atom": 0}, {"order": "spins opposed in none of the Zn–Zn pairs at 4.62 Å and half at 5.56 Å", "energy_meV_per_magnetic_atom": 6.3}, {"order": "spins opposed in all of the Zn–Zn pairs at 4.62 Å and half at 5.56 Å", "energy_meV_per_magnetic_atom": 7.6}, {"order": "spins opposed in none of the Zn–Zn pairs at 4.62 Å and all at 5.56 Å", "energy_meV_per_magnetic_atom": 10.9}]}, "structure": {"cell": {"a": 4.617, "c": 9}, "sites": [["Li", "2a", 0, 0, 0], ["Mg", "2a", 0, 0, 0.3293], ["Zn", "2a", 0, 0, 0.6666], ["F", "4c", 0.1916, 0.1916, 0.5019], ["F", "4c", 0.1954, 0.1954, 0.8281], ["F", "4c", 0.1997, 0.1997, 0.1668]], "relaxed_in": "r²SCAN", "starting_structure": "a calculated one from the Alexandria database"}, "ground_state": {"method": "r²SCAN", "program": "dft", "energy_above_hull_meV_per_atom": 43}, "notes_on_the_results": {"notes": ["By their coarse meshes of k-points, the list's energies can be several meV off.", "The polarisation is averaged over about 0.1 eV, and is negative since it favours the minority spin.", "This is the lowest state found from eight collinear starts. The list's distances and energies, per Zn, are from rougher runs with fewer k-points, on the structure relaxed from parallel spins. With the full k-points, and relaxed only where that promised a gain, the best other state of short period (spins opposed in all of the pairs at 4.62 Å and half at 5.56 Å) lies 7.8 meV per Zn higher. An order that turns over less often, as with two layers up and two down, or unevenly, as with one spin in four, lies closer to parallel spins, at +6.5 meV per Zn with the full k-points, but isn't counted as the best other state. The list leaves out further states, from +45 up.", "It is a half-metal, with its gap in the majority spin."]}}